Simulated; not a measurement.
{"formula": "BaLa2PtO5", "space_group": "P4/mbm", "property": "point defect", "of": {"defect": "Y on Ba's site"}, "method": {"name": "DD-RSH-CAM supercell at one k-point, with the atoms held where r²SCAN left them after a search in PBEsol, and corrected for its size", "program": "VASP 6.6.1, with our DFT code for the band gap and the permittivities, and pydefect 0.10.1 for the correction", "known_error": "Seventeen donors' levels were 0.19 eV from measured ones on average, but the six deeper than 0.1 eV were 0.4 off and the worst 1.7."}, "notes": ["Charges from +1 to −1 were calculated, in a supercell of 72 atoms whose images lie 11.4 Å apart. There, at one mean-value k-point, away from Γ, VASP relaxed 13 defect structures with PBEsol, and then, with r²SCAN, the best at each charge that the defect held. A relaxation stops, often at its first step in the second functional, once it is predicted to gain under 4 meV more in the first or 8 meV in the second, and that gain is counted. One that runs out of steps may have up to 50 meV left. The size correction (after Kumagai and Oba) uses a static permittivity of 27 to 31 by axis.", "This Y has its usual valence at a charge of +1, so at −1 the last electrons may be trapped on the host's atoms beside it. Only the nearest neighbours are listed, so longer bonds may be left out.", "The remaining notes are on the crystal's structure and ground state.", "In our tests on compounds of Rh, Ir, Pd, Pt or Au with oxygen or a halogen, the gap in r²SCAN was typically 30 to 50% narrower than HSE06's, which may itself be too wide.", "With spin–orbit coupling a gap in r²SCAN is usually too narrow, so it needn't be nearer the real one than the gap without."], "caution": "Some of these results are doubtful; see the notes after them.", "values": {"host_band_gap_eV": 4.59, "stable_charges": [1, -1], "transition_levels": [{"charges": "+1/-1", "above_valence_band_eV": 3.74, "below_conduction_band_eV": 0.85}]}, "structure": {"cell": {"a": 6.908, "c": 5.945}, "sites": [["Ba", "2a", 0, 0, 0], ["La", "4h", 0.1753, 0.6753, 0.5], ["Pt", "2d", 0, 0.5, 0], ["O", "2b", 0, 0, 0.5], ["O", "8k", 0.3586, 0.8586, 0.2464]], "relaxed_in": "r²SCAN", "starting_structure": "a measured one from the Crystallography Open Database"}, "ground_state": {"method": "r²SCAN", "program": "our DFT code", "energy_above_hull_meV_per_atom": 0, "magnetic_order": "none"}, "notes_on_the_results": {"notes": ["VASP then ran DD-RSH-CAM on four of the defect's structures and on the perfect cell, with the atoms held. Those are the states that were stable in r²SCAN or might become so, and the hybrid hasn't tested any other charge. The valence-band top is the perfect cell's highest level, moved by r²SCAN's step from its k-point to the true top, and the gap of 4.6 eV is DD-RSH-CAM's by our DFT code. These values leave out spin–orbit coupling, which narrows the ground state's gap by 0.14 eV. DD-RSH-CAM's share of exact exchange falls from 100% at short range to 19% at long range, which is the inverse of the crystal's electronic permittivity, and is half way between at 0.3 Å. Where a band edge is made of d levels whose shell isn't full, DD-RSH-CAM's gap can be far too wide: by 1 to 3 eV in the monoxides from MnO to NiO (Liu et al., 2020, J. Phys.: Condens. Matter 32, 015502). In our tests it is 0.7 eV too wide in TiO₂, whose shell is empty, and in LiCoO₂, whose cobalt has no moment, it is 6.5 eV where HSE06 gives 4.2.", "As the Fermi level rises through the gap, the defect's charge goes from +1 to −1. (+1/−1) lies 3.74 eV above the valence-band top and 0.85 eV below the conduction-band bottom. It takes more than one electron at once (negative U), and there the charge 0 lies 0.23 eV higher.", "Counting from the valence-band top, the study from r²SCAN's energies, in HSE06's gap of 3.7 eV, has (+1/0) at 2.75 eV; (0/−1) unsettled at 3.18 eV. That puts (+1/0) 0.92 eV below HSE06's conduction-band bottom. That study's energy at a charge of 0 isn't plain r²SCAN's, whose self-interaction tends to spread a carrier. The trapped electron's energy is taken from its orbital, as calculated in the same structure without that carrier.", "At a charge of +1, it has 5 O at 2.19 to 2.37 Å and 4 Pt at 3.44 to 3.47 Å, where Ba had 10 O at 2.97 to 3.04 Å and 4 Pt at 3.45 Å (of which 5 O are now 3.54 to 3.86 Å away), and lies 0.8 Å off the site. At a charge of −1, it has 5 O at 2.17 to 2.78 Å and 2 Pt at 2.81 to 2.94 Å, where Ba had 10 O at 2.97 to 3.04 Å and 4 Pt at 3.45 Å (of which 2 Pt are now 4.06 to 4.25 Å away and 5 O are now 3.63 to 3.96 Å away), and lies 1.0 Å off the site, and one O atom has moved 0.8 Å off its site.", "At a charge of 0, DD-RSH-CAM leaves a force of 0.8 eV/Å, net of any in the perfect cell, on an atom of a localised state that misses being stable by 0.23 eV, so that state might gain up to some tenths of an eV by relaxing. With self-interaction taken out, the study in r²SCAN traps an electron 0.92 eV from the conduction-band bottom, at a charge of 0. Methods can differ by half an eV or more on such a carrier, even on one structure.", "Much of the conduction-band bottom lies on La, whose 4f levels r²SCAN misplaces, so the defect's levels are less sure than usual."]}, "run_times": {"this_property": ["Our DFT code, r²SCAN DFPT permittivity and Born charges with their ground state (18 atoms, 36 k-points, further k-points of its own for the field's response): 19 s on 16 vCPUs (AMD EPYC).", "Our DFT code, RPA@r²SCAN dielectric matrix at one q-point with its ground state (18 atoms, 2 k-points, 1,183 empty bands, 150 eV screening cutoff): 22 s on 16 vCPUs (AMD EPYC).", "Our DFT code, DD-RSH-CAM single point (18 atoms, 36 k-points): 52 s on 16 vCPUs (AMD EPYC).", "Our DFT code, DD-RSH-CAM's screened stand-in single point with band energies (18 atoms, 36 k-points, bands at 4 k-points): 2.1 min on 16 vCPUs (AMD EPYC).", "Our DFT code, r²SCAN single point (18 atoms, 36 k-points): 10 s on 4 vCPUs (AMD EPYC).", "Our DFT code, HSE06 single point with band energies (18 atoms, 36 k-points, bands at 4 k-points): 2.1 min on 16 vCPUs (AMD EPYC).", "Our DFT code, r²SCAN single point with band energies (18 atoms, 5×5×5 k-mesh, bands at 4 k-points): 15 s on 4 vCPUs (AMD EPYC).", "Our DFT code, r²SCAN DFPT Γ-point phonons, permittivity and Born charges with their ground state (18 atoms, 36 k-points, further k-points of its own for the field's response): 43 s on 16 vCPUs (AMD EPYC).", "pydefect, finite-size charge corrections, 20 runs: 2 to 4 s each on 4 vCPUs (AMD EPYC), summing to 48 s.", "Its runs, timed or not, include those on the perfect crystal, and the semilocal search for the defect's structures."]}}